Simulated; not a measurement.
{"step": "TiBr3* → TiBr2* + Br*", "face": "Al₃Ti(110)", "about": "Part of a network of reactions for the thermal atomic layer deposition of Al3Ti on itself. The slab was cut from the crystal at rev-vdW-DF2's lattice (a = 3.833, c = 8.610 Å), and is 8.1 Å thick, with its lowest 57% of atoms held and Al outermost. In rev-vdW-DF2 it had the lowest surface energy of 23 endings of 9 low-index faces that aren't polar, each in its smallest cell, at chemical potentials midway between those of the film's equilibria with its two neighbouring solids. In rev-vdW-DF2's tests of this slab with Cl, CO and an adatom, a finer k-mesh than the energies' moved an energy of adsorption by up to 0.03 eV (1.9%), a wider cell (where the site was the same) by 0.007 eV (0.5%), and more held layers by 0.07 eV (4.5%), where the percentages are of those energies' mean size.", "method": "Plane-wave PAW DFT in our DFT code. rev-vdW-DF2 made the structures and vibrations, from starts that learned potentials proposed, and r²SCAN+rVV10, optB88-vdW and RPBE are single points on those structures. optB88-vdW is close kin to rev-vdW-DF2, so their agreement shows little, and RPBE has no dispersion, so it binds large fragments too weakly. A star marks what is adsorbed. Each fragment is alone in its cell on a clean face, where a film that grows is crowded and rough. Energies are electronic, with no zero-point energy unless they say so. The slab is Al66Ti18, with its lowest 48 atoms held, in a cell of 1.40 nm² by 25 Å, with a dipole correction. Its k-mesh is 2×2 shifted for structures and 3×3 shifted for energies, which are extrapolated from a Gaussian smearing of 0.2 eV. Each energy had a search for lower electronic states. rev-vdW-DF2's also tested for a magnet, and the other methods have spin only where it found one. Wavenumbers are with the slab held still, so by the reduced mass the stretch of a bond to one of its atoms is too low, by up to about half where that atom is much the lighter. Reactants and products are each at their lowest found, and apart, from runs that aren't among those timed here. Atoms count as bonded within 1.22 times the sum of their covalent radii plus 0.1 Å, and hollows of different stacking aren't told apart.", "search": "The learned potential PET-MAD began 18 scans and 40 guesses with the bonds half made, and refined the lowest, which it also tried at 24 other places. Another learned potential climbed from 32 copies of the lowest tops. DFT tried 2 of the lowest paths, and a lower one may exist. Moves between sites and conformers are taken to be faster than the step. One calculator jumped between all these structures, which is the likely cause of any warning on its trajectory's energy.", "known_errors": ["Against 15 barriers of small molecules on Ru, Rh, Ir and NiAl, derived from measurements (three are those of functionals that match molecular beams, one of them RPBE), the mean absolute error was 0.41 eV (46% of the mean size) in rev-vdW-DF2, 0.50 (55%) in r²SCAN+rVV10, 0.35 (39%) in optB88-vdW and 0.16 (18%) in RPBE. On average rev-vdW-DF2 put the 7 from the gas 0.56 eV (77%) too low, the 5 splittings on the surface 0.29 eV (31%) too low and the 3 recombinations 0.28 eV (22%) too high. In rev-vdW-DF2, 29 differences between them of over 0.2 eV (0.87 on average) were 58% off, and 86% had the right sign. So rev-vdW-DF2 missed our pass mark (0.2 eV and 25%, with differences under 50% off and 85% right in sign). RPBE met it. Trends between faces are barely tested. No measured case had a halogen, a precursor or a large ligand, or was on Mo or a silicide.", "In all 26 whole reactions that were checked against tabulated enthalpies (of metal halides, carbonyls and RuO₄), all four methods put the way from the gaseous precursor to the film too far uphill, by a mean 1.6 to 1.9 eV a molecule (47% to 57% of the mean size). Their spread doesn't show this error, and how it's shared among the steps is unknown.", "A random 162 steps were searched again on PET-MAD alone, about three times as hard and from another seed. In rev-vdW-DF2 its top was over 0.1 eV lower (about 14% of a typical barrier) in 24, and that much higher in 11. Only 10 of the lower ones were converged saddles that lead to the products, and those were at most 0.5 eV lower.", "As a test of the program alone, VASP made r²SCAN+rVV10 single points on the same structures for 1099 steps of smaller fragments without spin. Its barriers differed from our DFT code's by a mean 0.004 eV (0.6% of their mean size), and by at most 0.03."], "outcome": "In DFT a rough band between a minimum of the reactants and one of the products showed no saddle above both, so the top is the highest minimum on it.", "top_above_the_reactants_eV": {"rev-vdW-DF2": 0.27, "r²SCAN+rVV10": 0.26, "optB88-vdW": 0.26, "RPBE": 0.21, "range": "0.06 eV, 24% of their mean size (0.01 eV without RPBE)"}, "reaction_energy_eV": {"rev-vdW-DF2": 0.2, "r²SCAN+rVV10": 0.2, "optB88-vdW": 0.2, "RPBE": 0.09, "range": "0.11 eV, 64% of their mean size (0.00 eV without RPBE)", "signs": "agree"}, "rates": {"about": "By transition-state theory, at kT/h over the highest in free energy of the top and the two sides, with no tunnelling, diffusion or count of equivalent paths. Where two fragments meet, a constant is per site, and is to be multiplied by both coverages. The adsorbate's atoms vibrate harmonically on a rigid slab, with imaginary modes and those under 50 cm⁻¹ raised to that, which understates the entropy of what is loosely bound.", "°C": [200, 300, 400], "forward": {"rev-vdW-DF2_zero_point_change_to_the_top_eV": 0.0, "rev-vdW-DF2_prefactor_over_the_top_at_300_°C_per_s": "2.9e+13", "log10_rate_constant_per_s": {"rev-vdW-DF2": [10.5, 11.1, 11.5], "r²SCAN+rVV10": [10.6, 11.2, 11.6], "optB88-vdW": [10.6, 11.2, 11.6], "RPBE": [11.2, 11.6, 12.0], "range": [0.7, 0.5, 0.5], "range_without_RPBE": [0.1, 0.1, 0.1]}}, "backward": {"rev-vdW-DF2_zero_point_change_to_the_top_eV": 0.0, "rev-vdW-DF2_prefactor_over_the_top_at_300_°C_per_s": "1.3e+13", "log10_rate_constant_per_s": {"rev-vdW-DF2": [12.3, 12.5, 12.7], "r²SCAN+rVV10": [12.5, 12.6, 12.8], "optB88-vdW": [12.4, 12.6, 12.7], "RPBE": [11.7, 12.1, 12.3], "range": [0.8, 0.5, 0.5], "range_without_RPBE": [0.2, 0.1, 0.1]}}}, "in_rev-vdW-DF2": {"apart": {"TiBr3*": "Ti to 4 Al and 1 Ti; Br to 1 Al (×3)", "TiBr2*": "Ti to 4 Al and 1 Ti; Br to 1 Al (×2)", "Br*": "Br to 2 Al"}, "along_the_path": {"before": {"eV_against_the_top_on_the_structures_mesh": -0.26, "parting_Ti1–Br4_Å": 2.6, "bonded": "Ti to 4 Al and 1 Ti; Br to 1 Al (×3)"}, "top": {"eV_against_the_top_on_the_structures_mesh": 0.0, "parting_Ti1–Br4_Å": 3.73, "bonded": "Ti to 4 Al and 1 Ti; Br to 1 Al (×2); Br to 2 Al"}, "after": {"eV_against_the_top_on_the_structures_mesh": 0.0, "parting_Ti1–Br4_Å": 3.73, "bonded": "Ti to 4 Al and 1 Ti; Br to 1 Al (×2); Br to 2 Al"}}, "at_the_top": {"bonds_to_the_slab_Å": {"Ti1–Ti(s)": [2.62], "Ti1–Al(s)": [2.77, 2.9, 2.94, 2.95], "Br2–Al(s)": [2.64], "Br3–Al(s)": [2.68], "Br4–Al(s)": [2.58, 2.6]}, "own_bonds_Å": {"Ti1–Br2": 2.49, "Ti1–Br3": 2.49}, "bader_charge_e": -1.15, "bader_charges_e": {"Ti1": 0.99, "Br2": -0.67, "Br3": -0.67, "Br4": -0.79}, "work_function_eV": {"clean": 4.3, "with_it": 4.53}, "d_band_centre_of_the_bonded_atoms_when_clean_eV": 1.23, "moment_of_the_cell_μB": 0.83, "largest_move_of_a_slab_atom_Å": 0.1, "wavenumbers_cm-1": "27 33 47 51 59 79 95 122 123 137 241 297", "structure_Å": "Ti1 0.00 0.00 1.33; Br2 -1.56 -1.48 2.59; Br3 1.52 1.50 2.61; Br4 -2.80 2.30 2.21; Ti(s) -0.11 0.10 -1.29; Al(s) 1.32 2.30 0.05; Al(s) -1.49 -2.12 0.04; Al(s) -1.42 2.23 0.02; Al(s) 1.29 -2.09 0.06; Al(s) -4.20 2.23 0.05"}}, "notes": ["Another path has a saddle in rev-vdW-DF2, at +0.32 eV from this top."], "doubts": ["Some of these results are doubtful; see the notes after them."], "notes_on_the_results": {"doubts": ["TiBr3* has a moment in r²SCAN+rVV10 that differs from rev-vdW-DF2's by over 2 μB, so that energy may include the slab's own magnetism.", "TiBr3* had the program's warning on its electronic state: unconfirmed state."]}, "run_times": ["a search for a fragment's poses with the learned potential PET-MAD (88 atoms): 372 s on 16 vCPUs (Intel Xeon).", "a search for a step's saddles with the learned potential PET-MAD (88 atoms): 774 s on 16 vCPUs (Intel Xeon).", "rev-vdW-DF2 search for a saddle and its ends in our DFT code, with the learned potential PET-MAD choosing the steps (88 atoms): 3,573 s on 16 vCPUs (Intel Xeon).", "rev-vdW-DF2 relaxation of a slab in our DFT code (84 atoms): 22 s on 16 vCPUs (AMD EPYC).", "rev-vdW-DF2 single point on a slab in our DFT code, with a search for lower electronic states, 3 runs (84 to 88 atoms): 16 to 228 s each on 16 vCPUs (AMD EPYC).", "r²SCAN+rVV10 single point on a slab in our DFT code, with a search for lower electronic states, 2 runs (84 to 88 atoms): 87 to 1,553 s each on 16 vCPUs (AMD EPYC, Intel Xeon).", "optB88-vdW single point on a slab in our DFT code, with a search for lower electronic states, 2 runs (84 to 88 atoms): 23 to 299 s each on 16 vCPUs (AMD EPYC).", "RPBE single point on a slab in our DFT code, with a search for lower electronic states, 2 runs (84 to 88 atoms): 21 to 116 s each on 16 vCPUs (AMD EPYC).", "searches for saddles and their ends with a learned potential, and not DFT (88 atoms): 18 s on one shared H100.", "rev-vdW-DF2 force constants of an adsorbate by finite differences in our DFT code (88 atoms): 434 s on 16 vCPUs (AMD EPYC)."]}